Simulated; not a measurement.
{"what": "The passage of one Ir atom through monolayer 1H-WS₂ with no defect.", "series": ["Metals through monolayer 1H-WS₂ with no defect (the metal changes)", "Ir through openings in monolayer 1H-WS₂ (the opening changes)", "Ir through sheets with no defect (the sheet changes)"], "method": "Plane-wave PAW DFT in our DFT code, with a smooth cutoff about 570 eV, Gaussian smearing of 0.01 eV, a dipole correction and a search for lower electronic states at each minimum and top. Structures, and every value that names no other method, are from r²SCAN+rVV10 on Γ alone, at its own lattice constant. The values of HSE06+rVV10, rev-vdW-DF2, RPBE are single points at those structures, and not their own minima or saddles. HSE06's rVV10 has our DFT code's own fitted damping. RPBE has no dispersion. Each value under energies includes the change that r²SCAN+rVV10 gave on a Γ-centred 3×3 k-mesh. The periodic cell is neutral, with one guest, and the sheet free-standing, with no substrate, metal film or field. Energies are static, with no zero-point or thermal terms, and with collinear spin and no spin–orbit coupling.", "search": "The learned potential PET-MAD-S 1.6 proposed the structures: it dropped the atom on up to ten spots of each face (or of one, where they're alike) and put it at 16 random places in the sheet, all within 2.4 Å of the cell's middle, and relaxed 12 ways through, of which 2 had their minima relaxed in DFT. The minima and tops given here were then relaxed in r²SCAN+rVV10, with every atom free and the cell fixed, the tops by a climbing elastic band. The atom was also dropped on any of the usual sites that those lacked in r²SCAN+rVV10 itself. The path is the lowest over all those hops, which may be joined through copies by symmetry. Hops that looked far lower than the highest weren't climbed. No path was tried on which the atom stays behind in place of one of the sheet's, so a lower route may exist.", "lab_check": "The barriers are unchecked, as we found no measured one for a metal's passage through a known opening. Against related measurements, mostly on supported sheets or bulk crystals, r²SCAN+rVV10 missed two of our marks. Taking a top under the free atom's energy plus 0.3 eV as passable, it gave 4 of 5 reported outcomes (3 of them inferred with DFT's help), but not the only one that was blocked, Au at bilayer silica. For K on graphene it gave a binding 46% (0.46 eV) stronger, and a height just over 7% lower, than those on graphite, against marks of 25% and 7%. It met our marks on 6 bond lengths in graphene's holes (1.2% off on average; 4 are EXAFS fits of N-doped carbon powders) and on adatoms' sites and magnetism (5 of 6 right, but not Co's site).", "known_errors": "The search can miss a lower path or minimum. A second one, with other random starts and twice the effort, moved 5 of 58 random cases' barriers by over 0.1 eV: one down by 0.4 eV (53%), and four up by 8 to 14%. Another learned potential led DFT to a barrier over 0.1 eV lower in 2 of 27 (by 4 to 5%), and to such a deeper minimum in 1 of 28 (by 7% of its binding). Cells about twice as large moved 10 barriers by 0.05 eV on average (1.5% of their mean, but 45% of the smallest), and their binding energies by up to 7%, though the cases that depend most on the k-mesh weren't among them. In 4 cases VASP, on the same structures, differed by up to 0.02 eV in the barrier (at most 8%) and up to 0.13 eV in the binding energy (29% of that one).", "definitions": "A minimum counts if the guest has pulled none of the sheet's atoms from its place, or else only where no other was found. A landing is the lowest such one that an atom dropped from that side relaxed into, which can lie within the sheet, or at which the proposed paths stopped at over 2.1 Å from the middle on that side, if the way from there has the same top. A barrier is the path's top over that landing, so it leaves out the energy to get away again afterwards. The binding energy is the free atom's and the empty sheet's, less that of the deepest minimum that counts, which needn't lie on the path. A height is over the sheet's middle plane, as that lies about the atom. The solid metal is fcc Ir.", "empty_sheet": {"cell": "W27S54", "unstrained_lattice_constant_A": 3.17, "faces_are_alike": true, "widest_straight_channel_radius_to_the_nuclei_A": 1.83, "cell_moment_muB": {"r²SCAN+rVV10": 0.0, "HSE06+rVV10": 0.0, "rev-vdW-DF2": 0.0, "RPBE": 0.0}, "highest_filled_and_lowest_empty_level_from_the_upper_vacuum_eV": {"r²SCAN+rVV10": [-5.95, -3.98], "HSE06+rVV10": [-6.19, -3.83]}}, "free_atom_moment_muB": {"r²SCAN+rVV10": 3.0, "HSE06+rVV10": 3.0, "rev-vdW-DF2": 3.0, "RPBE": 3.0}, "energies": {"barrier_from_above_eV": {"r²SCAN+rVV10": 3.71, "HSE06+rVV10": 3.54, "rev-vdW-DF2": 3.78, "RPBE": 4.22}, "binding_energy_eV": {"r²SCAN+rVV10": 2.81, "HSE06+rVV10": 2.69, "rev-vdW-DF2": 3.08, "RPBE": 2.06}, "top_over_the_free_atom_eV": {"r²SCAN+rVV10": 0.91, "HSE06+rVV10": 0.85, "rev-vdW-DF2": 0.69, "RPBE": 2.16}, "deepest_minimum_over_the_solid_metal_eV": {"r²SCAN+rVV10": 4.78}, "top_over_the_solid_metal_eV": {"r²SCAN+rVV10": 8.49}}, "agreement": {"barrier_from_above": "The 4 functionals span 0.68 eV (18% of r²SCAN+rVV10's value), and agree on the sign.", "binding_energy": "The 4 functionals span 1.02 eV (36% of r²SCAN+rVV10's value), and agree on the sign.", "top_over_the_free_atom": "The 4 functionals span 1.47 eV (162% of r²SCAN+rVV10's value), and agree on the sign."}, "rates": {"about": "log₁₀ of the passages a second of an atom at the upper landing, by Arrhenius's law with an assumed, and not calculated, attempt frequency of 10¹³ per second. It leaves out getting away on the far side, and the atom's leaving by easier ways.", "at_100_C": {"r²SCAN+rVV10": -37.1, "HSE06+rVV10": -34.8, "rev-vdW-DF2": -38.1, "RPBE": -44.0, "spread_in_decades": 9.2}, "at_400_C": {"r²SCAN+rVV10": -14.8, "HSE06+rVV10": -13.5, "rev-vdW-DF2": -15.3, "RPBE": -18.6, "spread_in_decades": 5.1}}, "landing_from_above": {"height_A": 2.66, "nearest_neighbours_A": {"S": [2.22, 2.23, 2.24], "W": [2.67]}, "guest_hirshfeld_moment_muB": 0.62, "guest_bader_charge_e": 0.15, "largest_move_of_a_sheet_atom_A": 0.19, "cell_moment_muB": {"r²SCAN+rVV10": 1.0, "HSE06+rVV10": 1.0, "rev-vdW-DF2": 1.0, "RPBE": 1.0}, "highest_filled_and_lowest_empty_level_from_the_upper_vacuum_eV": {"r²SCAN+rVV10": [-5.26, -4.9], "HSE06+rVV10": [-5.56, -4.56]}}, "top_of_the_path": {"height_A": 0.55, "nearest_neighbours_A": {"S": [2.3, 2.31, 2.32, 2.58], "W": [2.43, 2.55, 2.57]}, "guest_hirshfeld_moment_muB": 0.23, "guest_bader_charge_e": -0.04, "sheet_bonds_opened": ["S–W from 2.41 to 4.18 Å", "S–W from 2.41 to 3.39 Å"], "sheet_bonds_made": ["S–W from 3.98 to 2.56 Å", "S–W from 3.98 to 2.65 Å"], "largest_move_of_a_sheet_atom_A": 1.38, "cell_moment_muB": {"r²SCAN+rVV10": 1.0, "HSE06+rVV10": 1.0, "rev-vdW-DF2": 1.0, "RPBE": 1.0}, "highest_filled_and_lowest_empty_level_from_the_upper_vacuum_eV": {"r²SCAN+rVV10": [-5.16, -4.88], "HSE06+rVV10": [-5.38, -4.78]}, "energy_of_bending_the_sheet_alone_eV": 8.03}, "path": {"about": "From above to below, in r²SCAN+rVV10, without the finer mesh. Energies count from the landing from above, and the images' include the smearing's entropy.", "steps": [{"minimum_eV": 0.0, "height_A": 2.66, "nearest_neighbours_A": {"S": [2.22, 2.23, 2.24], "W": [2.67]}}, {"hop": "not climbed, as it looked far lower than the highest"}, {"minimum_eV": 0.79, "height_A": 1.48, "nearest_neighbours_A": {"S": [2.23, 2.23, 2.62], "W": [2.25, 2.77, 2.77]}}, {"hop": "climbed", "top_eV": 3.62, "images_height_A": [1.48, 1.34, 0.95, 0.55, 0.19, 0.0], "images_eV": [0.79, 1.74, 3.51, 3.62, 3.21, 2.99], "images_cell_moment_muB": [1.0, 1.0, 1.0, 1.0, 1.0, 1.0]}, {"minimum_eV": 2.99, "height_A": 0.0, "nearest_neighbours_A": {"S": [2.27, 2.27, 2.43, 2.43], "W": [2.33, 2.58, 2.62]}}, {"hop": "a copy of another by symmetry", "top_eV": 3.62, "images_height_A": [-0.0, -0.19, -0.55, -0.95, -1.34, -1.48], "images_eV": [2.99, 3.21, 3.62, 3.51, 1.74, 0.79], "images_cell_moment_muB": [1.0, 1.0, 1.0, 1.0, 1.0, 1.0]}, {"minimum_eV": 0.79, "height_A": -1.48, "nearest_neighbours_A": {"S": [2.23, 2.23, 2.62], "W": [2.25, 2.77, 2.77]}}, {"hop": "not climbed, as it looked far lower than the highest"}, {"minimum_eV": 0.0, "height_A": -2.66, "nearest_neighbours_A": {"S": [2.22, 2.23, 2.24], "W": [2.67]}}], "higher_paths_tops_eV": [3.67]}, "structures": {"about": "Cartesian positions in Å, from r²SCAN+rVV10, of the guest and of 24 of the sheet's atoms about its way.", "cell": [[14.265, 8.236, 0.0], [-14.265, 8.236, 0.0], [0.0, 0.0, 17.0]], "empty": ["W 3.17 1.83 0.00", "W 0.00 1.83 0.00", "S 1.59 0.92 1.56", "S 1.59 0.92 -1.56", "S 0.00 3.66 1.56", "S 0.00 3.66 -1.56", "W -3.17 -3.66 0.00", "S -1.58 -4.58 1.56", "S -1.59 -4.58 -1.56", "W 0.00 -3.66 0.00", "W -1.58 -0.92 0.00", "S 0.00 -1.83 1.56", "S 0.00 -1.83 -1.56", "W 1.59 -0.92 0.00", "S 3.17 -1.83 1.56", "S 3.17 -1.83 -1.56", "W -4.76 -0.92 0.00", "S -3.17 -1.83 1.56", "S -3.17 -1.83 -1.56", "S -4.76 0.92 1.56", "S -4.76 0.92 -1.56", "W -3.17 1.83 0.00", "S -1.58 0.92 1.56", "S -1.58 0.92 -1.56"], "landing_from_above": ["Ir -1.55 -0.93 2.71", "W 3.17 1.83 0.00", "W 0.01 1.82 0.03", "S 1.60 0.91 1.58", "S 1.58 0.91 -1.55", "S 0.01 3.68 1.57", "S 0.00 3.64 -1.56", "W -3.16 -3.67 0.03", "S -1.58 -4.59 1.58", "S -1.59 -4.57 -1.55", "W 0.01 -3.68 0.02", "W -1.57 -0.92 0.04", "S 0.14 -1.91 1.66", "S -0.01 -1.82 -1.52", "W 1.60 -0.92 0.02", "S 3.20 -1.84 1.56", "S 3.17 -1.83 -1.57", "W -4.77 -0.88 0.01", "S -3.30 -1.87 1.67", "S -3.15 -1.81 -1.51", "S -4.78 0.93 1.58", "S -4.76 0.92 -1.57", "W -3.20 1.83 0.01", "S -1.62 1.04 1.67", "S -1.59 0.89 -1.51"], "top_of_the_path": ["Ir -0.57 -0.20 0.69", "W 3.13 1.85 0.01", "W -0.01 2.22 0.13", "S 1.53 0.97 1.62", "S 1.51 0.96 -1.46", "S 0.02 3.98 1.67", "S -0.01 3.83 -1.58", "W -3.59 -3.82 -0.04", "S -1.62 -4.43 1.42", "S -1.61 -4.43 -1.55", "W 0.36 -3.85 -0.05", "W -1.61 -2.29 0.02", "S 0.28 -2.10 1.73", "S 0.22 -1.99 -1.58", "W 1.77 -1.03 0.03", "S 3.32 -1.90 1.58", "S 3.26 -1.86 -1.62", "W -4.86 -0.93 0.04", "S -3.39 -2.00 1.61", "S -3.32 -1.89 -1.56", "S -4.79 0.89 1.64", "S -4.67 0.92 -1.46", "W -3.20 1.96 0.19", "S -1.63 1.43 1.93", "S -1.52 0.91 -1.11"]}, "run_times": ["relaxation with r²SCAN+rVV10 in our DFT code (3 atoms): 5 s on 8 vCPUs (AMD EPYC).", "starting structures, relaxed by the learned potential PET-MAD-S 1.6 (81 atoms): 47 s on 4 vCPUs (AMD EPYC).", "r²SCAN+rVV10 relaxations in our DFT code, with searches for lower electronic states, 11 runs (81 to 82 atoms): 54 to 356 s each on 16 vCPUs (AMD EPYC).", "a search for resting places and paths, by the learned potential PET-MAD-S 1.6 (82 atoms): 1,421 s on 8 vCPUs (AMD EPYC).", "r²SCAN+rVV10 climbing elastic band in our DFT code, with a search for lower electronic states at its top, 4 runs (82 atoms): 963 to 1,064 s each on 16 vCPUs (AMD EPYC).", "single points in our DFT code, with searches for lower electronic states, by r²SCAN+rVV10, rev-vdW-DF2, RPBE, 4 runs (1 to 82 atoms): 139 to 642 s each on 16 vCPUs (AMD EPYC).", "HSE06+rVV10 single point in our DFT code, started from r²SCAN+rVV10's, with searches for lower electronic states, 4 runs (1 to 82 atoms): 32 to 56 s each on one H200.", "single points in our DFT code, with searches for lower electronic states, by r²SCAN+rVV10 (81 atoms): 146 s on 16 vCPUs (AMD EPYC).", "r²SCAN+rVV10 relaxation of the solid metal in our DFT code (1 atoms): 9 s on 8 vCPUs (AMD EPYC)."]}